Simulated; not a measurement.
{"material": "amorphous SiO₂/largely crystalline HfO₂ with an oxide layer of 50% B and 50% Ba, at 10.9×10¹⁴ cations/cm²", "family": "thinner and thicker dipole layers between amorphous silica and largely crystalline hafnia", "design": {"dopant": "B", "codopant": "Ba", "share": 50, "cations": 12}, "added_cations_1e14_per_cm2": {"B": 5.44, "Ba": 5.44}, "method": "Learned potentials made this structure. NEP89 quenched the two films, and PET-MAD relaxed them, and then, with every mass set to 25 u, melted the middle of the stack at 5000 K, held it at 3200 K for 4.5 ps, cooled it to 1400 K in 9 ps and then to 100 K, and relaxed it. r²SCAN at 500 eV (PAW, Γ point, dipole correction) then relaxed it for up to 12 steps, towards 0.12 eV/Å. Atoms tagged 0 stayed where the potentials put them, and those tagged 2 moved as one body. The undoped stacks' and crystalline oxides' values were calculated beforehand in the DFT code, with the same PAW files. A threshold shift is the vacuum step of a blank, which is the same stack with a layer of HfO₂, less this stack's. The blank's layer has as many cations as this one. What HSE06 adds to the blank is taken from a blank with eight. No cell was tested for whether bonds still join the silica to the hafnia.", "check_against_measurements": "At this dose the method failed its check. With La, Al and Y, mean shifts from the blank were 0.37 V off, where predicting no shift gives 0.29, though the three came out in the measured order. From the stack with no layer, which wasn't the check's zero, they were 0.20 V off. The measured values were interpolated or scaled from other doses, and the other elements and quantities are unchecked at this one. No measured shift was compared for B. No measured shift was compared for Ba.", "limits": "There is no silicon channel, gate metal or fixed charge, and the layer was put at the interface by hand. The potentials have no explicit long-range electrostatics. PET-MAD's energies favour large dipoles more than r²SCAN's do, so it probably exaggerates differences between layers. The slab's free faces can set its gap. The melt's height is fixed by an assumed volume for each oxide, which the added thickness mostly repeats.", "note": "This is one small glass. Its step scatters from glass to glass by 0.6 to 1.2 V, depending on the layer, so only the mean of many is a prediction. A state's shares are as the DFT code divides it among the atoms, and another division would give other shares.", "zero_of_the_shifts": "The blank only adds HfO₂ to HfO₂, which should shift nothing, yet its vacuum step lies 0.41 ± 0.05 V from that of the stack with no layer, for an unknown cause. So the zero of these shifts is unsure by about that much, and those from the blank were mostly more negative than the measured ones.", "threshold_shift_of_all_cells_V": {"mean": -1.171, "standard_error": 0.091, "cells": 126, "mean_from_the_stack_with_no_layer": -0.758}, "r2SCAN": {"vacuum_step_hafnia_less_silica_eV": -0.978, "slab_gap_eV": 3.58, "highest_filled_state_shares": {"O": 0.95, "Si": 0.03, "Hf": 0.0, "B": 0.0, "Ba": 0.02}, "lowest_empty_state_shares": {"O": 0.4, "Si": 0.0, "Hf": 0.6, "B": 0.0, "Ba": 0.0}, "threshold_shift_V": -0.273, "largest_force_left_eV_per_angstrom": 0.105, "dopants": {"B": {"effective_coordination_number": 3.09, "oxygen_bond_angstrom": 1.389, "share_of_its_oxygens_on_Si": 0.22, "share_of_its_oxygens_on_Hf": 0.61}, "Ba": {"effective_coordination_number": 4.9, "oxygen_bond_angstrom": 2.659, "share_of_its_oxygens_on_Si": 0.5, "share_of_its_oxygens_on_Hf": 0.42}}, "Si_O_Si_bridges": 42, "oxygens_on_one_Si": 12, "O_O_bonds": 0}, "structure_from_the_learned_potentials": {"cell_angstrom": [10.5, 10.5, 31.0], "elements": "O O O O Si O O Si Si Si O O Si O O O O Si Si O O O O O Si Si O Si O O O O O Si Si Si O Si Si Si Si O O O O O O Si O O O O O O O O O O Si Si Si O O Si O O Si O O O Si O O O Hf O O Hf O O O Hf O O Hf O Hf Hf O O O O Hf Hf Hf O O O Hf Hf O O O O O O O Hf Hf Hf Hf O O Hf Hf O O O O Hf O O Hf Hf O Hf O Hf O O O Hf O O O O O O Hf O O O O O B O Ba O O Ba O O B O O O O O Ba O B Ba O O Ba O Ba B B O B", "tags": "010010111110011101101110100110101000000001110010011010100001000001101110212112121222212221121112211222222211111112221111121121121212121222221211111111111111111111111111111", "positions_angstrom": [[6.782, 2.084, 7.706], [9.289, 9.536, 12.935], [2.41, 1.189, 8.503], [6.141, 0.869, 5.466], [1.277, 8.376, 11.007], [6.708, 7.78, 6.735], [2.974, 4.715, 12.174], [8.911, 2.275, 11.293], [9.954, 4.822, 9.922], [7.974, 8.568, 12.652], [4.216, 3.268, 15.446], [4.824, 8.987, 5.587], [7.979, 6.825, 7.153], [5.125, 1.379, 12.94], [4.719, 5.759, 10.444], [10.285, 8.039, 10.507], [10.348, 5.186, 8.388], [3.648, 1.711, 9.67], [8.834, 7.467, 10.076], [9.706, 1.882, 8.109], [9.183, 3.438, 10.226], [8.168, 7.273, 13.549], [8.867, 5.9, 10.465], [5.014, 4.557, 7.903], [6.151, 2.554, 12.769], [10.426, 5.354, 6.773], [1.465, 5.712, 6.321], [4.516, 5.199, 11.984], [1.992, 9.11, 9.722], [2.702, 5.34, 8.599], [7.375, 2.21, 11.747], [10.083, 3.88, 6.216], [9.698, 2.586, 12.697], [9.359, 0.531, 8.943], [7.016, 2.098, 6.093], [4.957, 0.007, 6.194], [5.346, 5.989, 5.645], [6.513, 0.741, 8.563], [1.21, 9.049, 8.227], [5.143, 7.518, 6.254], [9.977, 2.309, 6.562], [7.786, 8.272, 11.006], [0.55, 9.17, 15.041], [0.684, 5.487, 13.314], [9.336, 6.486, 6.277], [7.905, 10.429, 8.582], [3.086, 1.099, 11.004], [2.366, 6.455, 7.472], [0.948, 1.643, 6.227], [6.683, 9.385, 13.107], [5.379, 1.179, 9.734], [7.331, 5.355, 7.342], [1.34, 9.268, 12.369], [8.602, 1.874, 5.753], [3.809, 3.339, 9.705], [1.222, 7.476, 8.017], [6.362, 3.542, 5.693], [3.753, 7.246, 7.118], [2.174, 0.802, 6.907], [1.544, 5.55, 12.014], [5.979, 4.816, 6.623], [10.334, 9.829, 8.502], [5.356, 10.391, 7.792], [4.13, 4.898, 9.22], [1.809, 9.721, 6.879], [2.056, 7.012, 11.416], [5.793, 2.858, 15.635], [3.577, 0.885, 6.087], [9.367, 0.91, 10.524], [0.816, 4.801, 10.758], [0.27, 9.683, 13.575], [8.545, 7.534, 8.472], [7.659, 5.544, 23.707], [1.387, 3.077, 15.563], [2.407, 6.663, 24.004], [2.541, 6.819, 21.85], [9.396, 1.738, 21.881], [9.409, 1.411, 24.005], [8.06, 6.436, 16.779], [7.657, 8.07, 23.515], [9.721, 2.262, 15.05], [4.157, 4.079, 25.104], [4.149, 2.823, 23.521], [5.908, 8.036, 25.467], [2.407, 1.414, 24.005], [1.075, 5.742, 16.681], [5.909, 6.662, 23.999], [4.157, 9.328, 25.102], [2.41, 5.229, 25.534], [5.118, 0.058, 17.894], [6.695, 3.047, 14.248], [0.654, 8.069, 23.518], [7.634, 6.105, 20.769], [0.22, 4.912, 18.252], [4.292, 7.863, 21.38], [5.911, 5.228, 25.527], [0.656, 2.82, 23.523], [5.748, 1.653, 21.815], [7.599, 2.344, 21.29], [5.909, 1.412, 24.004], [9.408, 2.784, 25.475], [2.405, 8.036, 25.473], [5.908, 10.476, 25.53], [2.409, 10.478, 25.531], [4.157, 0.297, 23.712], [7.657, 2.82, 23.52], [0.696, 1.368, 19.796], [2.711, 4.515, 16.261], [6.145, 5.755, 17.136], [0.638, 2.618, 21.303], [3.99, 2.819, 21.425], [3.98, 1.602, 19.742], [6.51, 3.848, 16.692], [0.658, 9.325, 25.102], [7.658, 9.324, 25.1], [9.409, 10.474, 25.532], [4.814, 6.378, 13.049], [4.699, 4.277, 20.396], [5.981, 6.754, 21.843], [2.419, 0.345, 19.886], [9.438, 6.493, 21.766], [7.658, 0.295, 23.713], [0.8, 5.822, 21.305], [3.289, 5.183, 19.377], [9.407, 8.033, 25.47], [5.578, 0.164, 19.746], [1.841, 9.822, 18.392], [7.66, 4.078, 25.1], [9.131, 6.242, 18.886], [9.407, 5.227, 25.529], [4.148, 5.244, 17.561], [0.658, 4.076, 25.106], [2.218, 4.113, 21.3], [5.907, 2.787, 25.472], [1.418, 6.205, 19.49], [0.658, 0.293, 23.712], [0.66, 5.542, 23.713], [2.407, 2.787, 25.477], [9.41, 6.661, 24.0], [4.149, 8.072, 23.518], [7.542, 4.206, 20.795], [4.157, 5.546, 23.712], [7.339, 1.095, 19.767], [2.355, 1.523, 21.847], [8.682, 7.113, 17.845], [3.381, 5.959, 14.946], [4.69, 9.65, 11.723], [5.452, 3.924, 12.19], [3.799, 9.727, 20.895], [2.604, 8.261, 16.483], [5.716, 6.314, 15.23], [10.05, 3.322, 17.124], [0.102, 2.898, 15.955], [5.411, 7.731, 17.558], [5.872, 8.647, 19.869], [6.452, 6.392, 19.14], [2.086, 3.946, 18.272], [5.913, 1.3, 16.086], [8.948, 5.178, 14.384], [4.119, 7.08, 19.527], [10.104, 1.856, 13.784], [2.789, 2.209, 13.265], [4.282, 10.083, 15.704], [8.798, 8.441, 17.828], [6.941, 8.78, 15.602], [0.481, 0.844, 13.604], [10.008, 0.123, 17.724], [4.994, 0.332, 16.529], [4.621, 6.194, 14.438], [10.363, 4.21, 20.354], [5.494, 7.558, 18.941]]}, "structure_after_r2SCAN": {"cell_angstrom": [10.5, 10.5, 31.0], "elements": "O O O O Si O O Si Si Si O O Si O O O O Si Si O O O O O Si Si O Si O O O O O Si Si Si O Si Si Si Si O O O O O O Si O O O O O O O O O O Si Si Si O O Si O O Si O O O Si O O O Hf O O Hf O O O Hf O O Hf O Hf Hf O O O O Hf Hf Hf O O O Hf Hf O O O O O O O Hf Hf Hf Hf O O Hf Hf O O O O Hf O O Hf Hf O Hf O Hf O O O Hf O O O O O O Hf O O O O O B O Ba O O Ba O O B O O O O O Ba O B Ba O O Ba O Ba B B O B", "tags": "010010111110011101101110100110101000000001110010011010100001000001101110212112121222212221121112211222222211111112221111121121121212121222221211111111111111111111111111111", "positions_angstrom": [[6.782, 2.084, 7.706], [9.331, 9.721, 12.873], [2.41, 1.189, 8.503], [6.141, 0.869, 5.466], [1.315, 8.422, 10.991], [6.708, 7.78, 6.735], [3.06, 4.819, 12.158], [8.954, 2.307, 11.236], [10.001, 4.865, 9.933], [8.056, 8.691, 12.603], [4.441, 3.402, 15.302], [4.824, 8.987, 5.587], [7.979, 6.825, 7.153], [5.202, 1.448, 12.861], [4.761, 5.809, 10.382], [10.327, 8.056, 10.502], [10.348, 5.186, 8.388], [3.645, 1.71, 9.667], [8.869, 7.497, 10.072], [9.706, 1.882, 8.109], [9.261, 3.464, 10.184], [8.347, 7.409, 13.487], [8.902, 5.933, 10.483], [5.014, 4.557, 7.903], [6.231, 2.608, 12.644], [10.426, 5.354, 6.773], [1.465, 5.712, 6.321], [4.603, 5.281, 11.933], [2.019, 9.136, 9.694], [2.702, 5.34, 8.599], [7.393, 2.239, 11.57], [10.083, 3.88, 6.216], [9.665, 2.669, 12.664], [9.359, 0.531, 8.943], [7.016, 2.098, 6.093], [4.957, 0.007, 6.194], [5.346, 5.989, 5.645], [6.513, 0.741, 8.563], [1.21, 9.049, 8.227], [5.143, 7.518, 6.254], [9.977, 2.309, 6.562], [7.838, 8.359, 10.969], [0.591, 9.38, 14.998], [0.793, 5.568, 13.335], [9.336, 6.486, 6.277], [7.905, 10.429, 8.582], [3.088, 1.096, 11.001], [2.366, 6.455, 7.472], [0.948, 1.643, 6.227], [6.745, 9.452, 13.092], [5.367, 1.187, 9.719], [7.331, 5.355, 7.342], [1.375, 9.321, 12.344], [8.602, 1.874, 5.753], [3.804, 3.344, 9.716], [1.222, 7.476, 8.017], [6.362, 3.542, 5.693], [3.753, 7.246, 7.118], [2.174, 0.802, 6.907], [1.615, 5.629, 12.012], [5.979, 4.816, 6.623], [10.334, 9.829, 8.502], [5.356, 10.391, 7.792], [4.13, 4.898, 9.22], [1.809, 9.721, 6.879], [2.122, 7.079, 11.401], [6.007, 2.966, 15.484], [3.577, 0.885, 6.087], [9.42, 0.925, 10.512], [0.862, 4.869, 10.776], [0.317, 9.836, 13.509], [8.545, 7.534, 8.472], [8.01, 5.617, 23.546], [1.609, 3.185, 15.492], [2.758, 6.736, 23.842], [2.904, 6.888, 21.697], [9.739, 1.817, 21.718], [9.76, 1.485, 23.843], [8.329, 6.537, 16.691], [8.008, 8.143, 23.353], [9.92, 2.41, 14.993], [4.508, 4.152, 24.942], [4.5, 2.896, 23.359], [6.258, 8.109, 25.305], [2.758, 1.487, 23.844], [1.337, 5.863, 16.587], [6.26, 6.735, 23.837], [4.508, 9.402, 24.94], [2.761, 5.302, 25.372], [5.446, 0.104, 17.743], [6.878, 3.099, 14.075], [1.005, 8.143, 23.356], [7.98, 6.197, 20.602], [0.493, 5.04, 18.155], [4.642, 7.963, 21.235], [6.262, 5.301, 25.366], [1.006, 2.893, 23.361], [6.095, 1.725, 21.643], [7.946, 2.425, 21.121], [6.259, 1.485, 23.842], [9.759, 2.858, 25.314], [2.756, 8.109, 25.312], [6.258, 10.549, 25.369], [2.76, 10.551, 25.37], [4.508, 0.37, 23.55], [8.008, 2.893, 23.358], [1.039, 1.501, 19.633], [2.958, 4.62, 16.178], [6.395, 5.85, 17.017], [0.98, 2.714, 21.155], [4.332, 2.885, 21.256], [4.301, 1.679, 19.561], [6.785, 3.961, 16.491], [1.008, 9.398, 24.941], [8.009, 9.397, 24.939], [9.759, 10.548, 25.37], [4.991, 6.465, 12.956], [5.035, 4.339, 20.225], [6.326, 6.842, 21.687], [2.731, 0.424, 19.731], [9.769, 6.585, 21.632], [8.009, 0.368, 23.552], [1.131, 5.932, 21.18], [3.591, 5.28, 19.278], [9.758, 8.106, 25.308], [5.902, 0.252, 19.59], [2.081, 9.891, 18.284], [8.01, 4.151, 24.938], [9.4, 6.364, 18.801], [9.758, 5.3, 25.368], [4.434, 5.304, 17.454], [1.009, 4.15, 24.945], [2.571, 4.198, 21.136], [6.258, 2.86, 25.31], [1.719, 6.33, 19.368], [1.009, 0.366, 23.551], [1.011, 5.615, 23.552], [2.757, 2.86, 25.315], [9.761, 6.734, 23.839], [4.5, 8.145, 23.356], [7.895, 4.291, 20.637], [4.508, 5.619, 23.551], [7.681, 1.174, 19.594], [2.693, 1.602, 21.69], [8.927, 7.228, 17.757], [3.621, 6.107, 14.889], [4.755, 9.7, 11.717], [5.514, 3.984, 12.107], [4.13, 9.822, 20.739], [2.727, 8.375, 16.321], [5.978, 6.432, 15.107], [10.288, 3.45, 17.058], [0.325, 3.029, 15.883], [5.668, 7.817, 17.429], [6.2, 8.736, 19.725], [6.746, 6.476, 18.998], [2.35, 4.063, 18.157], [6.099, 1.421, 15.96], [8.998, 5.252, 14.309], [4.437, 7.156, 19.406], [10.203, 1.986, 13.714], [2.907, 2.316, 13.207], [4.41, 10.23, 15.618], [9.028, 8.555, 17.765], [7.206, 8.922, 15.579], [0.584, 0.989, 13.469], [10.205, 0.268, 17.684], [5.195, 0.44, 16.405], [4.855, 6.316, 14.358], [10.692, 4.32, 20.243], [5.788, 7.642, 18.811]]}, "run_times": ["melt and quench of 2 cells with the learned potential PET-MAD, 64 runs (171 atoms): 2,115 to 7,243 s each on 4 vCPUs (AMD EPYC, Intel Xeon).", "r²SCAN relaxation, 126 runs (171 atoms): 145 to 894 s each on 16 vCPUs (AMD EPYC, Intel Xeon).", "HSE06 single point, 4 runs (171 atoms): 556 to 896 s each on 16 vCPUs (AMD EPYC, Intel Xeon)."]}